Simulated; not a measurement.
{"material": "P4₁32 Ta₃Al₂C(100) on Cmcm TiSi₂(010)", "family": "joints between two conductors", "design": {"substrate": "TiSi2 Cmcm", "film": "Ta3Al2C", "fit": 1}, "method": "One abrupt interface between two stoichiometric slabs in vacuum, at 0 K, with the film strained to the substrate. Indices are on the axes of each space group's standard setting. Each crystal was relaxed beforehand in r²SCAN+rVV10 in VASP. The learned potential PET-MAD ranked its faces and endings, and with D3 chose the arrangement, and but for magnetic metals and some other magnets set the film's thinning and inner displacements and each slab's far face, which DFT holds as they are. r²SCAN+rVV10 in our DFT code (PAW, 480 eV, dipole correction) relaxed up to 6 Å on each side of the interface, and the same atoms of each slab alone, for up to three pairs of endings. The values are those of the pair with the highest work of separation less the cost of its two cuts, which is the potential's less what the bare slabs gain in DFT.", "check_against_measurements": {"summary": "The works were compared with published values for 30 pairs. The 6 pairs of solid elements, whose values rest on estimated surface energies, were 0.27 J/m² off (root mean square), but the 24 of a metal on a carbide, nitride or boride, mostly measured as liquid drops and then raised by 28% (the median by which the solid metals' calculated surface energies exceed their liquids' measured surface tensions), were 1.3 J/m² too high on average, and their differences hardly beat predicting none (1.15 against 1.26 J/m²). The work functions of 41 faces, nearly all of elements, were 0.31 eV off, and 0.11 eV too low on average. Works between other compounds, and the distance, are unchecked. About a fifth of the library was added after this comparison: most of its magnets, ordered alloys and semimetals, every crystal of over 24 atoms, and those with Pr, Nd or a noble gas.", "properties": {"work of separation": {"bar": "missed, with an error in a change of 1.18 J/m², against a bar of 0.45 and 1.44 for predicting no change", "least_change_taken_as_resolved": "1.45 J/m²"}, "contact potential": {"bar": "missed, with an error in a change of 0.41 eV, against a bar of 0.30 and 0.82 for predicting no change", "least_change_taken_as_resolved": "0.45 eV"}}}, "warnings": ["Nothing tests how far the two crystals would react in time, or whether this interface could be grown. Other faces, endings or oxygen contents can give very different values."], "substrate": {"formula": "TiSi2", "space_group": "Cmcm", "lattice_lengths_A": [3.522, 13.501, 3.563], "face": "(010)", "cells_in_the_ending": 1, "outer_planes_before_relaxing": "Si, Ti at 0.6 Å, Si₂ at 2.6 Å", "on_the_relaxed_bare_face": "each element's outermost atom lies at a depth of 0.0 Å for Si and 0.4 Å for Ti", "bare_work_function_eV": 4.22}, "film": {"formula": "Ta3Al2C", "space_group": "P4_132", "lattice_lengths_A": [7.043, 7.043, 7.043], "face": "(100)", "cells_in_the_ending": 1, "outer_planes_before_relaxing": "TaAl, TaC at 0.6 Å, TaAl at 1.0 Å, TaAl at 1.8 Å", "on_the_relaxed_bare_face": "each element's outermost atom lies at a depth of 0.0 Å for Ta, 0.0 Å for Al and 0.4 Å for C", "note": "The lattice lengths are the unstrained crystal's, and the bare levels the strained film's.", "bare_work_function_eV": 4.11}, "fit": "1 cell of Ta₃Al₂C(100) on 4 of TiSi₂(010), with [001] along [100], in 50.2 Å² and 90 atoms; the film is strained by +1.2% and +0.0% in the plane and −0.3% along its normal", "values": {"work_of_separation_J_per_m2": 3.71, "shortest_distance_across_A": 1.9, "contact_potential_eV": -0.11}, "standard_errors": {"work_of_separation_J_per_m2": 0.07, "contact_potential_eV": 0.31, "shortest_distance_across_A": 0.1}, "definitions": {"work_of_separation_J_per_m2": "The energy to part the interface into two relaxed slabs, with the film still strained.", "shortest_distance_across_A": "The shortest distance between an atom of the substrate and one of the film.", "contact_potential_eV": "The film's work function less the substrate's, on the bare faces that join.", "standard_errors": "Rough allowances for tied endings, a field in a slab, charge in r²SCAN's bands or a semimetal's gap on the k-mesh. They aren't statistical, and leave out the method's own error."}, "search": ["the learned potential PET-MAD, with D3's dispersion, relaxed 72 placings of 9 pairs of endings, and has a work of separation of 4.13 J/m² for this one", "TiSi₂ ends, before relaxing and in one cell of its face, in Si, Ti at 0.6 Å, Si₂ at 2.6 Å", "Ta₃Al₂C ends, before relaxing and in one cell of its face, in TaAl, TaC at 0.6 Å, TaAl at 1.0 Å, TaAl at 1.8 Å", "Ta₃Al₂C is chiral, and the search may have laid it in either hand"], "other_endings": ["in the same DFT with TiSi₂ ending in Ti, Si at 0.6 Å, Si at 2.2 Å, Ti at 2.8 Å, which ranks 0.02 J/m² behind: contact potential +0.30 eV and work of separation 3.85 J/m², with a bare work function of 3.80 eV for TiSi₂ and C–Ti nearest across (its joined cell's furthest atom, of Si, moved 0.86 Å)", "in the same DFT with TiSi₂ ending in Ti, Si at 0.6 Å, Si at 2.2 Å, Ti at 2.8 Å and Ta₃Al₂C ending in TaC, TaAl at 0.5 Å, TaAl at 1.3 Å, TaC at 1.8 Å, which ranks 0.02 J/m² behind: contact potential +0.52 eV and work of separation 3.80 J/m², with a bare work function of 3.80 eV for TiSi₂, a bare work function of 4.32 eV for Ta₃Al₂C and C–Si nearest across (its joined cell's furthest atom, of Si, moved 1.81 Å; less sure, for a rearranged joined cell)", "another pair of endings ties with the first, in this ranking or in the potential's alone, so its values could have come first"], "bonding": "shortest distance across 1.90 Å (C–Si, the film's atom first); contacts within 1.17 times their covalent radii and 0.7 Å of both atoms' shortest: C–Si 2.0 per nm² at 1.90 Å, Al–Si 6.0 per nm² at 2.48–2.70 Å, Ta–Si 12.0 per nm² at 2.54–2.80 Å, Ta–Ti 6.0 per nm² at 2.64–3.31 Å, Al–Ti 4.0 per nm² at 2.73–3.28 Å", "structure": {"cell_A": [[7.045, 0.0, 0.0], [0.0, 7.127, 0.0], [0.0, 0.0, 38.4]], "symbols": "Si Ti Si Si Ti Si Si Ti Si Si Ti Si Si Ti Si Si Ti Si Si Ti Si Si Ti Si Si Ti Si Si Ti Si Si Ti Si Si Ti Si Si Ti Si Si Ti Si Si Ti Si Si Ti Si Ta Al Ta C Al Ta Ta Al Ta C Al Ta Ta Al Ta C Al Ta Ta Al Ta C Al Ta Ta Al Ta C Al Ta Ta Al Ta C Al Ta Ta Al Ta C Al Ta", "substrate_atoms": 48, "positions_from_the_learned_potential_A": [[1.76, 0.89, 6.81], [0.0, 2.67, 7.4], [0.0, 0.89, 9.35], [1.76, 2.67, 9.37], [1.76, 0.89, 11.37], [0.0, 2.67, 11.94], [3.52, 0.89, 13.52], [1.77, 2.66, 14.09], [1.76, 0.91, 16.11], [7.03, 2.65, 16.05], [7.01, 0.94, 18.1], [1.64, 2.71, 19.1], [1.76, 4.45, 6.81], [0.0, 6.23, 7.4], [0.0, 4.46, 9.35], [1.76, 6.24, 9.37], [1.76, 4.45, 11.37], [0.0, 6.24, 11.94], [3.52, 4.45, 13.52], [1.77, 6.25, 14.13], [1.78, 4.45, 16.04], [7.03, 6.24, 16.07], [7.02, 4.36, 17.88], [1.78, 6.31, 18.26], [5.28, 0.89, 6.81], [3.52, 2.67, 7.4], [3.52, 0.89, 9.35], [5.28, 2.67, 9.37], [5.28, 0.89, 11.37], [3.52, 2.67, 11.94], [7.04, 0.89, 13.52], [5.27, 2.66, 14.09], [5.28, 0.89, 16.12], [3.52, 2.67, 16.14], [3.61, 0.97, 18.14], [5.42, 2.76, 19.31], [5.28, 4.45, 6.81], [3.52, 6.23, 7.4], [3.52, 4.46, 9.35], [5.28, 6.24, 9.37], [5.28, 4.45, 11.37], [3.52, 6.24, 11.94], [7.04, 4.45, 13.52], [5.28, 6.24, 14.1], [5.25, 4.45, 16.05], [3.53, 6.25, 16.13], [3.5, 4.41, 18.11], [5.34, 6.09, 18.78], [1.62, 6.38, 31.59], [0.19, 3.89, 31.56], [6.41, 1.23, 30.94], [3.27, 5.34, 31.15], [2.09, 2.02, 30.96], [4.5, 3.74, 30.61], [3.95, 7.07, 29.99], [6.5, 5.76, 29.87], [2.15, 4.78, 29.34], [5.05, 1.82, 29.51], [1.24, 0.4, 29.05], [6.84, 3.01, 28.84], [3.39, 2.36, 28.26], [4.76, 4.97, 28.06], [5.7, 0.58, 27.69], [1.59, 3.52, 27.67], [3.0, 6.75, 27.29], [0.4, 5.33, 27.08], [1.04, 1.78, 26.49], [5.51, 3.18, 26.31], [2.79, 4.14, 25.92], [6.88, 0.0, 25.93], [3.75, 1.4, 25.54], [5.14, 5.91, 25.37], [1.61, 6.56, 24.75], [0.22, 3.93, 24.54], [6.32, 1.21, 24.17], [3.4, 5.36, 24.2], [1.97, 2.14, 23.76], [4.56, 3.55, 23.61], [3.92, 7.12, 22.99], [6.5, 5.72, 22.84], [2.18, 4.75, 22.5], [5.06, 1.79, 22.45], [1.18, 0.38, 22.0], [6.86, 2.95, 21.78], [3.39, 2.41, 21.12], [4.84, 4.85, 21.02], [5.66, 0.52, 20.8], [1.68, 3.65, 20.76], [3.04, 6.68, 20.39], [0.48, 5.39, 20.25]], "relaxed_positions_A": [[1.76, 0.89, 6.81], [0.0, 2.67, 7.4], [0.0, 0.89, 9.35], [1.76, 2.67, 9.37], [1.76, 0.89, 11.37], [0.0, 2.67, 11.94], [3.52, 0.89, 13.52], [1.77, 2.66, 14.06], [1.77, 0.92, 16.11], [7.04, 2.64, 16.06], [7.04, 0.91, 18.1], [1.64, 2.76, 19.13], [1.76, 4.45, 6.81], [0.0, 6.23, 7.4], [0.0, 4.46, 9.35], [1.76, 6.24, 9.37], [1.76, 4.45, 11.37], [0.0, 6.24, 11.94], [3.52, 4.45, 13.52], [1.77, 6.25, 14.1], [1.78, 4.45, 16.05], [7.03, 6.26, 16.06], [7.02, 4.41, 17.86], [1.79, 6.31, 18.34], [5.28, 0.89, 6.81], [3.52, 2.67, 7.4], [3.52, 0.89, 9.35], [5.28, 2.67, 9.37], [5.28, 0.89, 11.37], [3.52, 2.67, 11.94], [7.04, 0.89, 13.52], [5.27, 2.66, 14.06], [5.28, 0.92, 16.12], [3.52, 2.68, 16.14], [3.58, 1.01, 18.18], [5.57, 2.8, 19.45], [5.28, 4.45, 6.81], [3.52, 6.23, 7.4], [3.52, 4.46, 9.35], [5.28, 6.24, 9.37], [5.28, 4.45, 11.37], [3.52, 6.24, 11.94], [7.04, 4.45, 13.52], [5.27, 6.25, 14.08], [5.25, 4.44, 16.05], [3.53, 6.25, 16.13], [3.51, 4.42, 18.12], [5.32, 6.08, 18.85], [1.62, 6.34, 31.69], [0.19, 3.85, 31.66], [6.41, 1.2, 31.04], [3.27, 5.31, 31.25], [2.09, 1.98, 31.06], [4.5, 3.71, 30.71], [3.95, 7.04, 30.09], [6.5, 5.72, 29.97], [2.15, 4.74, 29.44], [5.05, 1.79, 29.61], [1.24, 0.36, 29.15], [6.84, 2.97, 28.94], [3.39, 2.32, 28.36], [4.76, 4.94, 28.17], [5.7, 0.55, 27.79], [1.59, 3.48, 27.77], [3.0, 6.71, 27.39], [0.4, 5.3, 27.18], [1.04, 1.74, 26.59], [5.51, 3.14, 26.41], [2.79, 4.1, 26.02], [6.89, -0.04, 26.03], [3.75, 1.36, 25.64], [5.15, 5.87, 25.47], [1.6, 6.52, 24.82], [0.23, 3.89, 24.64], [6.31, 1.17, 24.26], [3.39, 5.32, 24.29], [1.98, 2.11, 23.87], [4.55, 3.52, 23.68], [3.93, 7.07, 23.07], [6.52, 5.69, 22.92], [2.18, 4.72, 22.58], [5.07, 1.75, 22.53], [1.2, 0.34, 22.08], [6.85, 2.92, 21.94], [3.44, 2.38, 21.18], [4.84, 4.82, 21.09], [5.7, 0.52, 20.84], [1.69, 3.58, 20.85], [3.08, 6.68, 20.43], [0.52, 5.28, 20.29]], "largest_force_eV_per_A": 0.046}, "run_times": ["structure search with the learned potential PET-MAD and D3 (90 atoms): 318 s on 16 vCPUs (AMD EPYC).", "r²SCAN+rVV10 relaxation of a slab in our DFT code, 7 runs (42 to 90 atoms): 41 to 99 s each on 16 vCPUs (Intel Xeon).", "r²SCAN+rVV10 single point of a slab in our DFT code, 7 runs (42 to 90 atoms): 59 to 228 s each on 16 vCPUs (Intel Xeon)."]}